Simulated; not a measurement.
{"formula": "MgO", "space_group": "P6_3/mmc", "property": "electric field gradients and quadrupole couplings", "method": {"name": "r²SCAN", "program": "dft", "known_error": "In our tests on 74 crystals, 83 quadrupole couplings of various elements lay typically 10% from the measured ones, and within 25% four times in five, though small ones can be far off."}, "notes": ["The gradients are for atoms at rest. Vzz is the tensor's principal value of largest size. A coupling is the size of eQVzz/h, for the isotope's tabulated quadrupole moment Q (Stone, IAEA, INDC(NDS)-0833, 2021).", "The remaining notes are on the crystal's structure and ground state.", "The gap in r²SCAN is typically 20 to 30% too narrow, by our tests."], "values": {"sites": {"Mg": {"Vzz_1e21_V_per_m2": -0.047, "asymmetry": 0.0, "Vzz_axis": "along c (towards a neighbouring O)", "isotope": "25Mg", "quadrupole_coupling_size_MHz": 0.226, "highest_NQR_line_MHz": 0.068}, "O": {"Vzz_1e21_V_per_m2": -0.72, "asymmetry": 0.0, "isotope": "17O", "quadrupole_coupling_size_MHz": 0.444, "highest_NQR_line_MHz": 0.133}}}, "structure": {"cell": {"a": 3.484, "c": 4.186}, "sites": [["Mg", "2c", "1/3", "2/3", 0.25], ["O", "2d", "1/3", "2/3", 0.75]], "relaxed_in": "r²SCAN", "starting_structure": "a calculated one from the Open Quantum Materials Database"}, "ground_state": {"method": "r²SCAN", "program": "dft", "energy_above_hull_meV_per_atom": 62, "magnetic_order": "none"}, "notes_on_the_results": {"notes": ["The remaining notes are on the crystal's structure and ground state.", "The crystal lies 62 meV per atom above another structure of this formula, a measured one (COD 9006768) in space group Fm-3m."]}, "run_times": {"this_property": ["r²SCAN single point with electric field gradients (4 atoms, 1,089 k-points): 3 s on 4 vCPUs (AMD EPYC)."]}}